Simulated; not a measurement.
{"formula": "Sr3Nb4O12", "space_group": "Im-3", "property": "band gap", "method": {"name": "HSE06, without phonons or spin–orbit coupling", "program": "dft", "known_error": "In our tests HSE06 closed several narrow gaps, of up to 0.3 eV, and an optical one of 0.75 eV. A zero can also be false where the real crystal has a lower symmetry."}, "notes": ["The calculation keeps the crystal's symmetry, so it could miss a gap that needs orbitals or charges to order, or atoms to pair."], "structure": {"cell": {"a": 7.994}, "sites": [["Sr", "6b", 0, 0.5, 0.5], ["Nb", "8c", 0.25, 0.25, 0.25], ["O", "24g", 0, 0.2458, 0.2661]], "relaxed_in": "r²SCAN", "starting_structure": "a calculated one from the Alexandria database"}, "values": {"band_gap_eV": 0.0}, "ground_state": {"method": "r²SCAN", "program": "dft", "energy_above_hull_meV_per_atom": 2, "band_gap_eV": 0.0, "magnetic_order": "none"}, "run_times": {"this_property": ["HSE06 single point with band energies (19 atoms, 4×4×4 k-mesh, bands at 2 k-points): 70 s on 16 vCPUs (Intel Xeon).", "HSE06 single point (19 atoms, 4×4×4 k-mesh): 39 s on 16 vCPUs (Intel Xeon).", "Together these used 29 vCPU-minutes."]}}